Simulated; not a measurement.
{"formula": "CsTlCl3", "space_group": "I4/m", "property": "refractive index and optical absorption", "method": {"name": "r²SCAN+rVV10 by independent particles, moved to HSE06's gap, without excitons, local fields, phonons or spin–orbit coupling", "program": "dft", "known_error": "In our tests on 54 crystals with direct gaps over 1.2 eV, it missed the refractive index measured below the gap by 3% on average, while Abbe numbers were about a quarter too high, and absorption near the edge was often only half the measured."}, "notes": ["If p, d or f levels of Tl form a band edge, spin–orbit coupling mixes them, which can brighten a weak or forbidden transition, though not one that parity forbids.", "The onsets share the error of HSE06's gap. In our tests on 150 semiconductors to which it gave 1 to 4 eV, HSE06 missed the measured gap by 0.3 eV on average, and was up to about 1 eV too narrow in ionic ones.", "Coordinates of k are in the reciprocal axes of the conventional cell.", "The remaining notes are on the crystal's structure and ground state.", "The gap of a halide in r²SCAN+rVV10 is typically 25 to 35% too narrow, by our tests."], "structure": {"cell": {"a": 7.719, "c": 11.247}, "sites": [["Cs", "4d", 0, 0.5, 0.25], ["Tl", "2a", 0, 0, 0], ["Tl", "2b", 0, 0, 0.5], ["Cl", "4e", 0, 0, 0.2329], ["Cl", "8h", 0.1796, 0.2843, 0]], "relaxed_in": "r²SCAN+rVV10", "starting_structure": "a calculated one from the Open Quantum Materials Database"}, "values": {"refractive_index_at_long_wavelengths": 1.99, "electronic_permittivity": 3.98, "refractive_index_at_589_nm": 2.4, "refractive_index_at_589_nm_by_polarisation": {"across c": 2.37, "along c": 2.47}, "birefringence_at_long_wavelengths": 0.034, "birefringence_at_589_nm": 0.095, "abbe_number": null, "onset_of_direct_absorption_at_1_per_μm_eV": 2.38, "onset_above_band_gap_eV": 0.58, "onset_of_direct_absorption_at_10_per_μm_eV": 2.38, "direct_absorption_at_589_nm_per_μm": 0, "efficiency_of_an_ideal_solar_cell_0.5_μm_thick_by_direct_absorption_percent": 10.5}, "ground_state": {"method": "r²SCAN+rVV10", "program": "dft", "energy_above_hull_meV_per_atom": 13, "magnetic_order": "none"}, "notes_on_the_results": {"notes": ["Every transition is moved up by 0.52 eV, which makes the least direct gap 2.38 eV, as in HSE06. The band gap in HSE06 is 1.80 eV, and without phonons nothing is absorbed between the two.", "The transition across r²SCAN+rVV10's least direct gap, at a point near k = (0.5, 0.5, 0.48), is weak: its Kane energy 2|p|²/m is 0.67 eV, as a mean over polarisations (0.00 across c and 2.0 along c). The first transition at that point whose mean Kane energy is 1 eV or more lies 2.83 eV higher. But absorption is strong just above that gap, so the transition across the least direct gap doesn't describe the edge.", "Up to 9 eV, the mean ε₂, smoothed by 0.1 eV, has peaks of 6.7 at 2.5 eV, 2.0 at 4.0 eV, 3.1 at 5.9 eV and 2.9 at 7.3 eV.", "The mean index doesn't rise from 656 nm to 486, where it is 2.24 and 1.83, so it has no Abbe number.", "Sunlight (AM1.5G) offers 19.7 mA/cm² above the band gap of 1.80 eV, of which a film 500 nm thick on a mirror, with no reflection at its front, absorbs 7.7 by direct transitions. With only the radiative loss of a perfect absorber with that gap, a film's efficiency would be 10.5%. With so indirect a gap a real film also absorbs with a phonon's help, as silicon does, and could be far more efficient.", "The remaining notes are on the crystal's structure and ground state.", "The crystal's relaxation began in space group P-1 with 10 atoms in the primitive cell, and ended within 0.03 Å of the higher symmetry of space group I4/m."]}, "run_times": {"this_property": ["HSE06 single point with band energies (10 atoms, 48 k-points, bands at 8 k-points): 28 s on 32 vCPUs (Intel Xeon).", "r²SCAN+rVV10 single point with independent-particle optics (10 atoms, 48 k-points, 24-point k-mesh for the optics, 101 bands, k·p interpolation between the k-points): 51 s on 4 vCPUs (Intel Xeon).", "r²SCAN+rVV10 single point with independent-particle optics (10 atoms, 48 k-points, 1 k-point for the optics, 21 empty bands): 41 s on 4 vCPUs (Intel Xeon).", "Together these used 21 vCPU-minutes."]}}